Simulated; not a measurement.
{"formula": "Sr2Zn2As3", "space_group": "C2/m", "property": "band gap under pressure", "method": {"name": "r²SCAN, from cells of slightly less and more volume with the shape and atoms relaxed, at 0 K", "program": "dft", "known_error": "In our tests of r²SCAN on nine mostly stiff crystals without moments, the gap's dE/d ln V was on average 1.0 eV from the measured one and its dE/dP 7 meV per GPa, though a soft crystal's error per GPa can be many times that."}, "caution": "Some of these results are doubtful; see the notes after them.", "values": {"gap_slope_with_pressure_meV_per_GPa": 17.4, "gap_slope_with_log_volume_eV": -0.95, "least_direct_gap_slope_with_log_volume_eV": -0.88, "hydrostatic_bulk_modulus_GPa": 54.5}, "structure": {"cell": {"a": 16.28, "b": 4.28, "c": 11.967, "beta": 126.31}, "sites": [["Sr", "4i", 0.1069, 0, 0.4505], ["Sr", "4i", 0.2337, 0, 0.8369], ["Zn", "4i", 0.0879, 0, 0.1493], ["Zn", "4i", 0.4618, 0, 0.187], ["As", "4i", 0.109, 0, 0.9563], ["As", "4i", 0.3498, 0, 0.7059], ["As", "4i", 0.4252, 0, 0.3751]], "relaxed_in": "r²SCAN", "starting_structure": "a measured one from the Crystallography Open Database"}, "ground_state": {"method": "r²SCAN", "program": "dft", "energy_above_hull_meV_per_atom": 0, "band_gap_eV": 0.34, "magnetic_order": "none"}, "notes_on_the_results": {"notes": ["With 1% less and more volume (steps of 0.01 in ln V), and the shape and atoms relaxed, the pressure changes by +0.56 and −0.53 GPa, which is a bulk modulus of 54.5 GPa. Each 1% of volume changes a by 0.35%, b by 0.29% and c by 0.31%, and the angles too.", "The r²SCAN gap changes by +9 meV when squeezed and by −10 meV when stretched, so dE/d ln V is −0.95 eV and dE/dP is 17.4 meV per GPa.", "The least direct gap changes by +8 meV when squeezed and by −9 meV when stretched, so its dE/d ln V is −0.88 eV and its dE/dP is 16.1 meV per GPa.", "A slope of under 1 eV in the volume is within the method's error, so even its sign is unsure.", "The remaining notes are on the crystal's structure and ground state.", "In r²SCAN, a gap as narrow as this crystal's is often half the real one, or less."]}, "run_times": {"this_property": ["r²SCAN relaxation in a fixed cell, 7 runs (14 atoms, 120 k-points): from 9 s (1 step) to 22 s (4 steps) on 16 vCPUs (AMD EPYC), summing to 2.1 min.", "r²SCAN single point with band energies, 3 runs (14 atoms, 81 k-points, bands at 63 k-points): 9 to 13 s each on 16 vCPUs (AMD EPYC), summing to 34 s.", "Together these used 42 vCPU-minutes."]}}